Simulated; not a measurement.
{"formula": "CsTaN2", "space_group": "I-42d", "property": "effective masses", "method": {"name": "r²SCAN without spin–orbit coupling or phonons, as the bare bands' conductivity masses, averaged over each edge's carriers at 300 K", "program": "The DFT code and BoltzTraP2 26.3.1", "known_error": "In our tests against HSE06 with spin–orbit coupling, r²SCAN's mean masses were 8% off for the electrons of 12 semiconductors and 13% off for the holes of nine, which were mostly too light."}, "notes": ["A carrier's mass is the harmonic mean over directions.", "The distance to the next band is the least at one k-point, among the states within 0.1 eV of the edge.", "Spin–orbit coupling on its heavy atoms can change the masses markedly.", "Coordinates of k are in the reciprocal axes of the conventional cell.", "The remaining notes are on the crystal's structure and ground state.", "The gap in r²SCAN is typically 20 to 30% too narrow, by our tests."], "values": {"electron_mass_mₑ": 0.52, "electron_masses_by_direction_mₑ": {"in the ab plane": 0.47, "along c": 0.65}, "electron_density_of_states_mass_mₑ": 0.77, "effective_density_of_conduction_states_at_300_K_per_cm3": 1.7e+19, "conduction_bottom_at": "near k = (0, 0, 0.21)", "distance_to_the_next_conduction_band_eV": 0.14, "hole_mass_mₑ": 0.76, "hole_masses_by_direction_mₑ": {"in the ab plane": 0.69, "along c": 0.96}, "hole_density_of_states_mass_mₑ": 2.0, "effective_density_of_valence_states_at_300_K_per_cm3": 7.2e+19, "valence_top_at": "Γ", "distance_to_the_next_valence_band_eV": 0.0}, "structure": {"cell": {"a": 6.212, "c": 8.834}, "sites": [["Cs", "4a", 0, 0, 0], ["Ta", "4b", 0, 0, 0.5], ["N", "8d", 0.4514, 0.25, 0.125]], "relaxed_in": "r²SCAN", "starting_structure": "a calculated one from the Materials Project"}, "ground_state": {"method": "r²SCAN", "program": "dft", "energy_above_hull_meV_per_atom": 0, "magnetic_order": "none"}, "notes_on_the_results": {"notes": ["Two bands meet at the valence top, to within 5 meV."]}, "run_times": {"this_property": ["r²SCAN single point with band energies, 4 runs (8 atoms, 75 k-points): from 4 s (bands at 1 k-point) to 15 s (bands at 161 k-points) on 4 vCPUs (AMD EPYC), summing to 38 s.", "r²SCAN single point with band energies, 3 runs (8 atoms, 75 k-points): from 9 s (bands at 247 k-points) to 9 s (bands at 320 k-points) on 16 vCPUs (AMD EPYC), summing to 27 s.", "BoltzTraP2, band interpolation and Boltzmann transport (8 atoms, 5 bands, 510 irreducible k-points): 17 s on 4 vCPUs (Intel Xeon).", "Together these used 11 vCPU-minutes."]}}